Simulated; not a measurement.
{"formula": "CuMnI4", "space_group": "I-4", "property": "magnetic ground state among collinear orders", "method": {"name": "r²SCAN+U+rVV10 (U = 1.7 eV on Mn)", "program": "dft", "known_error": "On oxides and halides with a U in our tests, it told rightly whether a magnet has a net moment or is an antiferromagnet in 158 of 184, missed measured ordered moments by 0.3 μB on average, and gave an order to 10 of 11 that really have none. Its competing phases and elements may have used any of our builds. Put on one zero, their energies agreed within 0.13 meV per atom in nine of ten, but about one magnetic run in fifty ended in another state."}, "notes": ["The moments are spins alone, and a site's is that within a sphere whose radius is about 0.4 of its atom's shortest bond.", "The values with spin–orbit coupling rest on a further run, with no atom moved and the spins started along c. All the others leave it out.", "The polarisation is averaged over about 0.1 eV.", "r²SCAN binds monovalent Cu in halides too weakly against divalent Cu and the metal, by 0.3 to 0.5 eV for each Cu atom in our tests against measurement. So it makes the real CuCl, CuBr and CuI unstable, and halides with less Cu too stable."], "caution": "Some of these results are doubtful; see the notes after them.", "values": {"magnetic_order": "ferrimagnetic", "kind_of_order_is_decided_in_this_method": true, "net_moment_μB_per_formula_unit": 4.0, "magnetisation_T": 0.22, "site_moments_μB": {"Cu": -0.28, "Mn": 4.45, "I": -0.08}, "spin_polarisation_at_fermi_level_percent": 100, "whole_band_gap_of_the_insulating_spin_eV": 3.24, "with_spin_orbit": {"sizes_of_spin_moments_μB": {"Cu": 0.23, "Mn": 4.45}, "net_spin_moment_μB_per_formula_unit": 4.13}, "without_it_on_the_same_k_points": {"sizes_of_spin_moments_μB": {"Cu": 0.28, "Mn": 4.45}, "net_spin_moment_μB_per_formula_unit": 4.0}, "list_of_orders": [{"order": "parallel spins on Mn with Cu opposed", "energy_meV_per_magnetic_atom": 0}, {"order": "spins opposed in half of the Mn–Mn pairs at 6.12 Å and half at 7.11 Å", "energy_meV_per_magnetic_atom": 51}, {"order": "spins opposed in all of the Mn–Mn pairs at 6.12 Å and half at 7.11 Å", "energy_meV_per_magnetic_atom": 70}, {"order": "spins opposed in none of the Mn–Mn pairs at 6.12 Å and all at 7.11 Å", "energy_meV_per_magnetic_atom": 80}]}, "structure": {"cell": {"a": 6.115, "c": 11.273}, "sites": [["Cu", "2a", 0, 0, 0], ["Mn", "2c", 0, 0.5, 0.25], ["I", "8g", 0.2639, 0.2385, 0.1213]], "relaxed_in": "r²SCAN+U+rVV10 (U = 1.7 eV on Mn)", "starting_structure": "a calculated one from the Alexandria database"}, "ground_state": {"method": "r²SCAN+U+rVV10", "program": "dft", "energy_above_hull_meV_per_atom": 75}, "notes_on_the_results": {"notes": ["By their coarse meshes of k-points, the list's energies can be several meV off.", "This is the lowest state found from 12 collinear starts. The list's distances and energies, per Mn, are from rougher runs with fewer k-points, on the structure relaxed from parallel spins. With the two compared states relaxed and with the full k-points, the best other state of short period whose large spins aren't parallel lies 63 meV per Mn higher. An order that turns over less often, as with two layers up and two down, or unevenly, as with one spin in four, lies closer to parallel spins, at +51 meV per Mn in the rougher runs, but isn't counted as the best other state. The list leaves out further states, from +61 up.", "The Mn ions lie on a symmetry axis and, by a rough count from the net moment, may have their d level partly filled. Uniform strains that split it led to no clearly lower state, but no run started from a Jahn–Teller distortion that alternates from ion to ion. So r²SCAN+U+rVV10 could have missed a gap that needs such a distortion, or an order of the orbitals or charges.", "The electrons with a U may settle in several states, and this is the lowest that a search found in this cell.", "It is a half-metal, with its gap in the minority spin.", "The crystal comes out as a metal with its U, which suits insulators: a U favours moments, and an order of charges or orbitals that would open a gap can be missed."]}}